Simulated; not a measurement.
{"formula": "Ti7O13", "space_group": "P-1", "property": "shifts of the vibrations at Γ with pressure", "method": {"name": "harmonic modes at Γ, from force constants by displacements in r²SCAN+U, in cells with 2% less and more volume, with the shape and atoms relaxed, in the same magnetic order", "program": "The DFT code, with our own scripts for the modes and their slopes", "known_error": "We haven't tested a magnet's slopes against measurement, but in 14 insulators without moments, half of 62 measured slopes, all under 10 cm⁻¹ per GPa, were met within 0.4."}, "notes": ["A Grüneisen parameter is −d ln ν/d ln V, and a slope is that times the frequency over the bulk modulus, both at zero pressure and 0 K.", "In our tests, two codes' Grüneisen parameters differed by up to 0.15 for lines above 170 cm⁻¹, and mostly by up to 0.4 for those from 90 to 150, and none under 90 was compared. For a line near 90 cm⁻¹ that pressure softens fast, they were −5.9 and −4.4.", "Polar modes are taken at their transverse frequencies.", "The magnetic order lowers the symmetry, and so splits some lines. Their means are given.", "The cell's angles change too, so the axes' changes needn't add up to the volume's.", "The remaining notes are on the crystal's structure and ground state.", "r²SCAN+U can choose the wrong magnetic order, or give one to a crystal that really has none.", "A U can give moments to a compound with one d electron that really has none, as it does the metal SrVO₃, and VO₂, whose ions really pair."], "caution": "The crystal's structure or ground state is in some doubt; see the notes after the results.", "values": {"highest_mode_slope_cm-1_per_GPa": 4.3, "highest_mode_gruneisen_parameter": 1.04, "least_gruneisen_parameter_of_modes_from_50_cm-1": -1.1, "modes": [{"frequency_cm-1": 103, "symmetry": "Ag", "allowed_in": "Raman", "gruneisen_parameter": 2.5, "slope_cm-1_per_GPa": 1.3, "kinetic_energy_and_motion": "Ti 86%"}, {"frequency_cm-1": 104, "symmetry": "Au", "allowed_in": "infrared", "gruneisen_parameter": 2.8, "slope_cm-1_per_GPa": 1.5, "kinetic_energy_and_motion": "Ti 79%, O 21%"}, {"frequency_cm-1": 123, "symmetry": "Ag", "allowed_in": "Raman", "gruneisen_parameter": 2.7, "slope_cm-1_per_GPa": 1.7, "kinetic_energy_and_motion": "Ti 90%"}, {"frequency_cm-1": 132, "symmetry": "Ag", "allowed_in": "Raman", "gruneisen_parameter": 2.2, "slope_cm-1_per_GPa": 1.5, "kinetic_energy_and_motion": "Ti 82%, O 18%"}, {"frequency_cm-1": 139, "symmetry": "Au", "allowed_in": "infrared", "gruneisen_parameter": 2.9, "slope_cm-1_per_GPa": 2.0, "kinetic_energy_and_motion": "Ti 87%"}, {"frequency_cm-1": 140, "symmetry": "Ag", "allowed_in": "Raman", "gruneisen_parameter": 3.5, "slope_cm-1_per_GPa": 2.5, "kinetic_energy_and_motion": "Ti 92%"}, {"frequency_cm-1": 141, "symmetry": "Au", "allowed_in": "infrared", "gruneisen_parameter": 2.1, "slope_cm-1_per_GPa": 1.6, "kinetic_energy_and_motion": "Ti 75%, O 25%"}, {"frequency_cm-1": 147, "symmetry": "Au", "allowed_in": "infrared", "gruneisen_parameter": 1.6, "slope_cm-1_per_GPa": 1.2, "kinetic_energy_and_motion": "Ti 86%"}, {"frequency_cm-1": 150, "symmetry": "Au", "allowed_in": "infrared", "gruneisen_parameter": 1.3, "slope_cm-1_per_GPa": 1.0, "kinetic_energy_and_motion": "Ti 87%"}, {"frequency_cm-1": 158, "symmetry": "Ag", "allowed_in": "Raman", "gruneisen_parameter": -1.1, "slope_cm-1_per_GPa": -0.9, "kinetic_energy_and_motion": "O 71%, Ti 29%"}, {"frequency_cm-1": 167, "symmetry": "Ag", "allowed_in": "Raman", "gruneisen_parameter": 0.1, "slope_cm-1_per_GPa": 0.1, "kinetic_energy_and_motion": "Ti 66%, O 34%"}, {"frequency_cm-1": 167, "symmetry": "Au", "allowed_in": "infrared", "gruneisen_parameter": 0.2, "slope_cm-1_per_GPa": 0.2, "kinetic_energy_and_motion": "Ti 85%, O 15%"}, {"frequency_cm-1": 171, "symmetry": "Au", "allowed_in": "infrared", "gruneisen_parameter": 0.53, "slope_cm-1_per_GPa": 0.5, "kinetic_energy_and_motion": "Ti 82%, O 18%"}, {"frequency_cm-1": 173, "symmetry": "Ag", "allowed_in": "Raman", "gruneisen_parameter": 0.57, "slope_cm-1_per_GPa": 0.5, "kinetic_energy_and_motion": "Ti 68%, O 32%"}, {"frequency_cm-1": 178, "symmetry": "Au", "allowed_in": "infrared", "gruneisen_parameter": 1.51, "slope_cm-1_per_GPa": 1.4, "kinetic_energy_and_motion": "Ti 83%, O 17%"}, {"frequency_cm-1": 181, "symmetry": "Au", "allowed_in": "infrared", "gruneisen_parameter": 0.37, "slope_cm-1_per_GPa": 0.3, "kinetic_energy_and_motion": "Ti 85%"}, {"frequency_cm-1": 192, "symmetry": "Ag", "allowed_in": "Raman", "gruneisen_parameter": 1.14, "slope_cm-1_per_GPa": 1.1, "kinetic_energy_and_motion": "Ti 71%, O 29%"}, {"frequency_cm-1": 198, "symmetry": "Au", "allowed_in": "infrared", "gruneisen_parameter": 0.59, "slope_cm-1_per_GPa": 0.6, "kinetic_energy_and_motion": "Ti 56%, O 44%"}, {"frequency_cm-1": 199, "symmetry": "Ag", "allowed_in": "Raman", "gruneisen_parameter": 0.81, "slope_cm-1_per_GPa": 0.8, "kinetic_energy_and_motion": "Ti 83%, O 17%"}, {"frequency_cm-1": 209, "symmetry": "Au", "allowed_in": "infrared", "gruneisen_parameter": 0.32, "slope_cm-1_per_GPa": 0.3, "kinetic_energy_and_motion": "O 58%, Ti 42%"}, {"frequency_cm-1": 213, "symmetry": "Ag", "allowed_in": "Raman", "gruneisen_parameter": 0.59, "slope_cm-1_per_GPa": 0.7, "kinetic_energy_and_motion": "Ti 55%, O 45%"}, {"frequency_cm-1": 220, "symmetry": "Ag", "allowed_in": "Raman", "gruneisen_parameter": 0.15, "slope_cm-1_per_GPa": 0.2, "kinetic_energy_and_motion": "O 59%, Ti 41%"}, {"frequency_cm-1": 226, "symmetry": "Au", "allowed_in": "infrared", "gruneisen_parameter": 1.17, "slope_cm-1_per_GPa": 1.4, "kinetic_energy_and_motion": "Ti 64%, O 36%"}, {"frequency_cm-1": 227, "symmetry": "Ag", "allowed_in": "Raman", "gruneisen_parameter": 0.91, "slope_cm-1_per_GPa": 1.1, "kinetic_energy_and_motion": "O 70%, Ti 30%"}, {"frequency_cm-1": 233, "symmetry": "Au", "allowed_in": "infrared", "gruneisen_parameter": 0.68, "slope_cm-1_per_GPa": 0.8, "kinetic_energy_and_motion": "O 69%, Ti 31%"}, {"frequency_cm-1": 241, "symmetry": "Au", "allowed_in": "infrared", "gruneisen_parameter": 0.95, "slope_cm-1_per_GPa": 1.2, "kinetic_energy_and_motion": "O 59%, Ti 41%"}, {"frequency_cm-1": 242, "symmetry": "Ag", "allowed_in": "Raman", "gruneisen_parameter": 0.9, "slope_cm-1_per_GPa": 1.1, "kinetic_energy_and_motion": "Ti 57%, O 43%"}, {"frequency_cm-1": 243, "symmetry": "Au", "allowed_in": "infrared", "gruneisen_parameter": 0.19, "slope_cm-1_per_GPa": 0.2, "kinetic_energy_and_motion": "O 69%, Ti 31%"}, {"frequency_cm-1": 248, "symmetry": "Au", "allowed_in": "infrared", "gruneisen_parameter": 0.31, "slope_cm-1_per_GPa": 0.4, "kinetic_energy_and_motion": "O 70%, Ti 30%"}, {"frequency_cm-1": 253, "symmetry": "Au", "allowed_in": "infrared", "gruneisen_parameter": 0.58, "slope_cm-1_per_GPa": 0.8, "kinetic_energy_and_motion": "O 71%, Ti 29%"}, {"frequency_cm-1": 254, "symmetry": "Ag", "allowed_in": "Raman", "gruneisen_parameter": 0.62, "slope_cm-1_per_GPa": 0.8, "kinetic_energy_and_motion": "O 57%, Ti 43%"}, {"frequency_cm-1": 262, "symmetry": "Ag", "allowed_in": "Raman", "gruneisen_parameter": 0.33, "slope_cm-1_per_GPa": 0.5, "kinetic_energy_and_motion": "O 77%, Ti 23%"}, {"frequency_cm-1": 270, "symmetry": "Au", "allowed_in": "infrared", "gruneisen_parameter": 0.26, "slope_cm-1_per_GPa": 0.4, "kinetic_energy_and_motion": "O 59%, Ti 41%"}, {"frequency_cm-1": 277, "symmetry": "Au", "allowed_in": "infrared", "gruneisen_parameter": 0.56, "slope_cm-1_per_GPa": 0.8, "kinetic_energy_and_motion": "O 59%, Ti 41%"}, {"frequency_cm-1": 278, "symmetry": "Ag", "allowed_in": "Raman", "gruneisen_parameter": 0.75, "slope_cm-1_per_GPa": 1.1, "kinetic_energy_and_motion": "O 80%, Ti 20%"}, {"frequency_cm-1": 281, "symmetry": "Au", "allowed_in": "infrared", "gruneisen_parameter": 1.13, "slope_cm-1_per_GPa": 1.6, "kinetic_energy_and_motion": "O 54%, Ti 46%"}, {"frequency_cm-1": 281, "symmetry": "Ag", "allowed_in": "Raman", "gruneisen_parameter": 0.88, "slope_cm-1_per_GPa": 1.3, "kinetic_energy_and_motion": "O 74%, Ti 26%"}, {"frequency_cm-1": 283, "symmetry": "Ag", "allowed_in": "Raman", "gruneisen_parameter": 1.99, "slope_cm-1_per_GPa": 2.9, "kinetic_energy_and_motion": "O 69%, Ti 31%"}, {"frequency_cm-1": 284, "symmetry": "Au", "allowed_in": "infrared", "gruneisen_parameter": 0.71, "slope_cm-1_per_GPa": 1.0, "kinetic_energy_and_motion": "O 71%, Ti 29%"}, {"frequency_cm-1": 293, "symmetry": "Au", "allowed_in": "infrared", "gruneisen_parameter": 0.23, "slope_cm-1_per_GPa": 0.3, "kinetic_energy_and_motion": "O 83%, Ti 17%"}, {"frequency_cm-1": 296, "symmetry": "Ag", "allowed_in": "Raman", "gruneisen_parameter": 0.64, "slope_cm-1_per_GPa": 1.0, "kinetic_energy_and_motion": "O 82%, Ti 18%"}, {"frequency_cm-1": 298, "symmetry": "Au", "allowed_in": "infrared", "gruneisen_parameter": 0.64, "slope_cm-1_per_GPa": 1.0, "kinetic_energy_and_motion": "O 63%, Ti 37%"}, {"frequency_cm-1": 303, "symmetry": "Ag", "allowed_in": "Raman", "gruneisen_parameter": 0.56, "slope_cm-1_per_GPa": 0.9, "kinetic_energy_and_motion": "O 68%, Ti 32%"}, {"frequency_cm-1": 314, "symmetry": "Ag", "allowed_in": "Raman", "gruneisen_parameter": 1.0, "slope_cm-1_per_GPa": 1.6, "kinetic_energy_and_motion": "O 57%, Ti 43%"}, {"frequency_cm-1": 319, "symmetry": "Au", "allowed_in": "infrared", "gruneisen_parameter": 0.53, "slope_cm-1_per_GPa": 0.9, "kinetic_energy_and_motion": "O 64%, Ti 36%"}, {"frequency_cm-1": 321, "symmetry": "Ag", "allowed_in": "Raman", "gruneisen_parameter": 1.03, "slope_cm-1_per_GPa": 1.7, "kinetic_energy_and_motion": "O 64%, Ti 36%"}, {"frequency_cm-1": 326, "symmetry": "Au", "allowed_in": "infrared", "gruneisen_parameter": 1.59, "slope_cm-1_per_GPa": 2.7, "kinetic_energy_and_motion": "O 54%, Ti 46%"}, {"frequency_cm-1": 334, "symmetry": "Au", "allowed_in": "infrared", "gruneisen_parameter": 0.99, "slope_cm-1_per_GPa": 1.7, "kinetic_energy_and_motion": "O 64%, Ti 36%"}, {"frequency_cm-1": 340, "symmetry": "Au", "allowed_in": "infrared", "gruneisen_parameter": 1.5, "slope_cm-1_per_GPa": 2.6, "kinetic_energy_and_motion": "O 59%, Ti 41%"}, {"frequency_cm-1": 342, "symmetry": "Ag", "allowed_in": "Raman", "gruneisen_parameter": 1.2, "slope_cm-1_per_GPa": 2.1, "kinetic_energy_and_motion": "O 63%, Ti 37%"}, {"frequency_cm-1": 348, "symmetry": "Au", "allowed_in": "infrared", "gruneisen_parameter": 1.31, "slope_cm-1_per_GPa": 2.4, "kinetic_energy_and_motion": "O 60%, Ti 40%"}, {"frequency_cm-1": 349, "symmetry": "Ag", "allowed_in": "Raman", "gruneisen_parameter": 1.27, "slope_cm-1_per_GPa": 2.3, "kinetic_energy_and_motion": "O 51%, Ti 49%"}, {"frequency_cm-1": 354, "symmetry": "Ag", "allowed_in": "Raman", "gruneisen_parameter": 1.5, "slope_cm-1_per_GPa": 2.7, "kinetic_energy_and_motion": "O 64%, Ti 36%"}, {"frequency_cm-1": 355, "symmetry": "Au", "allowed_in": "infrared", "gruneisen_parameter": 1.52, "slope_cm-1_per_GPa": 2.8, "kinetic_energy_and_motion": "O 59%, Ti 41%"}, {"frequency_cm-1": 357, "symmetry": "Ag", "allowed_in": "Raman", "gruneisen_parameter": 1.08, "slope_cm-1_per_GPa": 2.0, "kinetic_energy_and_motion": "O 65%, Ti 35%"}, {"frequency_cm-1": 363, "symmetry": "Au", "allowed_in": "infrared", "gruneisen_parameter": 1.16, "slope_cm-1_per_GPa": 2.2, "kinetic_energy_and_motion": "O 55%, Ti 45%"}, {"frequency_cm-1": 364, "symmetry": "Ag", "allowed_in": "Raman", "gruneisen_parameter": 1.68, "slope_cm-1_per_GPa": 3.1, "kinetic_energy_and_motion": "O 65%, Ti 35%"}, {"frequency_cm-1": 369, "symmetry": "Ag", "allowed_in": "Raman", "gruneisen_parameter": 1.82, "slope_cm-1_per_GPa": 3.5, "kinetic_energy_and_motion": "O 70%, Ti 30%; stretches Ti–O"}, {"frequency_cm-1": 378, "symmetry": "Au", "allowed_in": "infrared", "gruneisen_parameter": 1.57, "slope_cm-1_per_GPa": 3.0, "kinetic_energy_and_motion": "O 60%, Ti 40%; stretches Ti–O"}, {"frequency_cm-1": 380, "symmetry": "Ag", "allowed_in": "Raman", "gruneisen_parameter": 1.37, "slope_cm-1_per_GPa": 2.7, "kinetic_energy_and_motion": "O 82%, Ti 18%"}, {"frequency_cm-1": 383, "symmetry": "Au", "allowed_in": "infrared", "gruneisen_parameter": 1.74, "slope_cm-1_per_GPa": 3.4, "kinetic_energy_and_motion": "Ti 57%, O 43%"}, {"frequency_cm-1": 398, "symmetry": "Au", "allowed_in": "infrared", "gruneisen_parameter": 1.45, "slope_cm-1_per_GPa": 3.0, "kinetic_energy_and_motion": "O 70%, Ti 30%; stretches Ti–O"}, {"frequency_cm-1": 400, "symmetry": "Ag", "allowed_in": "Raman", "gruneisen_parameter": 1.23, "slope_cm-1_per_GPa": 2.5, "kinetic_energy_and_motion": "O 88%"}, {"frequency_cm-1": 404, "symmetry": "Au", "allowed_in": "infrared", "gruneisen_parameter": 1.24, "slope_cm-1_per_GPa": 2.6, "kinetic_energy_and_motion": "O 68%, Ti 32%; stretches Ti–O"}, {"frequency_cm-1": 406, "symmetry": "Ag", "allowed_in": "Raman", "gruneisen_parameter": 1.71, "slope_cm-1_per_GPa": 3.6, "kinetic_energy_and_motion": "O 90%; stretches Ti–O"}, {"frequency_cm-1": 407, "symmetry": "Au", "allowed_in": "infrared", "gruneisen_parameter": 1.13, "slope_cm-1_per_GPa": 2.4, "kinetic_energy_and_motion": "O 71%, Ti 29%"}, {"frequency_cm-1": 412, "symmetry": "Au", "allowed_in": "infrared", "gruneisen_parameter": 1.33, "slope_cm-1_per_GPa": 2.8, "kinetic_energy_and_motion": "O 74%, Ti 26%"}, {"frequency_cm-1": 415, "symmetry": "Ag", "allowed_in": "Raman", "gruneisen_parameter": 1.26, "slope_cm-1_per_GPa": 2.7, "kinetic_energy_and_motion": "O 75%, Ti 25%"}, {"frequency_cm-1": 415, "symmetry": "Au", "allowed_in": "infrared", "gruneisen_parameter": 1.74, "slope_cm-1_per_GPa": 3.7, "kinetic_energy_and_motion": "O 80%, Ti 20%; stretches Ti–O"}, {"frequency_cm-1": 420, "symmetry": "Au", "allowed_in": "infrared", "gruneisen_parameter": 1.42, "slope_cm-1_per_GPa": 3.1, "kinetic_energy_and_motion": "O 78%, Ti 22%"}, {"frequency_cm-1": 420, "symmetry": "Ag", "allowed_in": "Raman", "gruneisen_parameter": 1.88, "slope_cm-1_per_GPa": 4.1, "kinetic_energy_and_motion": "O 81%, Ti 19%; stretches Ti–O"}, {"frequency_cm-1": 426, "symmetry": "Au", "allowed_in": "infrared", "gruneisen_parameter": 1.6, "slope_cm-1_per_GPa": 3.5, "kinetic_energy_and_motion": "O 76%, Ti 24%; stretches Ti–O"}, {"frequency_cm-1": 427, "symmetry": "Ag", "allowed_in": "Raman", "gruneisen_parameter": 1.4, "slope_cm-1_per_GPa": 3.1, "kinetic_energy_and_motion": "O 76%, Ti 24%"}, {"frequency_cm-1": 431, "symmetry": "Au", "allowed_in": "infrared", "gruneisen_parameter": 1.23, "slope_cm-1_per_GPa": 2.7, "kinetic_energy_and_motion": "O 56%, Ti 44%"}, {"frequency_cm-1": 436, "symmetry": "Ag", "allowed_in": "Raman", "gruneisen_parameter": 1.04, "slope_cm-1_per_GPa": 2.3, "kinetic_energy_and_motion": "O 85%"}, {"frequency_cm-1": 441, "symmetry": "Ag", "allowed_in": "Raman", "gruneisen_parameter": 1.21, "slope_cm-1_per_GPa": 2.7, "kinetic_energy_and_motion": "O 75%, Ti 25%; stretches Ti–O"}, {"frequency_cm-1": 447, "symmetry": "Au", "allowed_in": "infrared", "gruneisen_parameter": 1.43, "slope_cm-1_per_GPa": 3.3, "kinetic_energy_and_motion": "O 80%, Ti 20%; stretches Ti–O"}, {"frequency_cm-1": 451, "symmetry": "Au", "allowed_in": "infrared", "gruneisen_parameter": 1.93, "slope_cm-1_per_GPa": 4.5, "kinetic_energy_and_motion": "O 85%, Ti 15%; stretches Ti–O"}, {"frequency_cm-1": 453, "symmetry": "Ag", "allowed_in": "Raman", "gruneisen_parameter": 1.61, "slope_cm-1_per_GPa": 3.8, "kinetic_energy_and_motion": "O 82%, Ti 18%; stretches Ti–O"}, {"frequency_cm-1": 458, "symmetry": "Au", "allowed_in": "infrared", "gruneisen_parameter": 1.46, "slope_cm-1_per_GPa": 3.4, "kinetic_energy_and_motion": "O 83%, Ti 17%; stretches Ti–O"}, {"frequency_cm-1": 460, "symmetry": "Ag", "allowed_in": "Raman", "gruneisen_parameter": 1.08, "slope_cm-1_per_GPa": 2.5, "kinetic_energy_and_motion": "O 76%, Ti 24%; stretches Ti–O"}, {"frequency_cm-1": 464, "symmetry": "Ag", "allowed_in": "Raman", "gruneisen_parameter": 1.37, "slope_cm-1_per_GPa": 3.3, "kinetic_energy_and_motion": "O 90%; stretches Ti–O"}, {"frequency_cm-1": 469, "symmetry": "Au", "allowed_in": "infrared", "gruneisen_parameter": 1.32, "slope_cm-1_per_GPa": 3.2, "kinetic_energy_and_motion": "O 75%, Ti 25%; stretches Ti–O"}, {"frequency_cm-1": 469, "symmetry": "Ag", "allowed_in": "Raman", "gruneisen_parameter": 0.83, "slope_cm-1_per_GPa": 2.0, "kinetic_energy_and_motion": "O 77%, Ti 23%; stretches Ti–O"}, {"frequency_cm-1": 473, "symmetry": "Ag", "allowed_in": "Raman", "gruneisen_parameter": 1.36, "slope_cm-1_per_GPa": 3.3, "kinetic_energy_and_motion": "O 83%, Ti 17%; stretches Ti–O"}, {"frequency_cm-1": 481, "symmetry": "Au", "allowed_in": "infrared", "gruneisen_parameter": 1.38, "slope_cm-1_per_GPa": 3.4, "kinetic_energy_and_motion": "O 77%, Ti 23%; stretches Ti–O"}, {"frequency_cm-1": 481, "symmetry": "Ag", "allowed_in": "Raman", "gruneisen_parameter": 0.87, "slope_cm-1_per_GPa": 2.2, "kinetic_energy_and_motion": "O 74%, Ti 26%; stretches Ti–O"}, {"frequency_cm-1": 494, "symmetry": "Au", "allowed_in": "infrared", "gruneisen_parameter": 1.08, "slope_cm-1_per_GPa": 2.8, "kinetic_energy_and_motion": "O 87%; stretches Ti–O"}, {"frequency_cm-1": 496, "symmetry": "Ag", "allowed_in": "Raman", "gruneisen_parameter": 0.88, "slope_cm-1_per_GPa": 2.2, "kinetic_energy_and_motion": "O 85%"}, {"frequency_cm-1": 507, "symmetry": "Au", "allowed_in": "infrared", "gruneisen_parameter": 1.11, "slope_cm-1_per_GPa": 2.9, "kinetic_energy_and_motion": "O 75%, Ti 25%; stretches Ti–O"}, {"frequency_cm-1": 507, "symmetry": "Ag", "allowed_in": "Raman", "gruneisen_parameter": 1.21, "slope_cm-1_per_GPa": 3.1, "kinetic_energy_and_motion": "O 92%; stretches Ti–O"}, {"frequency_cm-1": 514, "symmetry": "Au", "allowed_in": "infrared", "gruneisen_parameter": 1.41, "slope_cm-1_per_GPa": 3.7, "kinetic_energy_and_motion": "O 82%, Ti 18%; stretches Ti–O"}, {"frequency_cm-1": 528, "symmetry": "Ag", "allowed_in": "Raman", "gruneisen_parameter": 1.4, "slope_cm-1_per_GPa": 3.8, "kinetic_energy_and_motion": "O 84%, Ti 16%; stretches Ti–O"}, {"frequency_cm-1": 531, "symmetry": "Au", "allowed_in": "infrared", "gruneisen_parameter": 1.14, "slope_cm-1_per_GPa": 3.1, "kinetic_energy_and_motion": "O 70%, Ti 30%; stretches Ti–O"}, {"frequency_cm-1": 543, "symmetry": "Au", "allowed_in": "infrared", "gruneisen_parameter": 1.67, "slope_cm-1_per_GPa": 4.7, "kinetic_energy_and_motion": "O 94%; stretches Ti–O"}, {"frequency_cm-1": 545, "symmetry": "Ag", "allowed_in": "Raman", "gruneisen_parameter": 1.46, "slope_cm-1_per_GPa": 4.1, "kinetic_energy_and_motion": "O 85%, Ti 15%; stretches Ti–O"}, {"frequency_cm-1": 549, "symmetry": "Ag", "allowed_in": "Raman", "gruneisen_parameter": 1.06, "slope_cm-1_per_GPa": 3.0, "kinetic_energy_and_motion": "O 81%, Ti 19%; stretches Ti–O"}, {"frequency_cm-1": 555, "symmetry": "Au", "allowed_in": "infrared", "gruneisen_parameter": 1.22, "slope_cm-1_per_GPa": 3.5, "kinetic_energy_and_motion": "O 75%, Ti 25%; stretches Ti–O"}, {"frequency_cm-1": 564, "symmetry": "Au", "allowed_in": "infrared", "gruneisen_parameter": 0.97, "slope_cm-1_per_GPa": 2.8, "kinetic_energy_and_motion": "O 86%; stretches Ti–O"}, {"frequency_cm-1": 566, "symmetry": "Ag", "allowed_in": "Raman", "gruneisen_parameter": 1.27, "slope_cm-1_per_GPa": 3.7, "kinetic_energy_and_motion": "O 92%; stretches Ti–O"}, {"frequency_cm-1": 574, "symmetry": "Ag", "allowed_in": "Raman", "gruneisen_parameter": 1.24, "slope_cm-1_per_GPa": 3.7, "kinetic_energy_and_motion": "O 92%; stretches Ti–O"}, {"frequency_cm-1": 582, "symmetry": "Au", "allowed_in": "infrared", "gruneisen_parameter": 1.32, "slope_cm-1_per_GPa": 4.0, "kinetic_energy_and_motion": "O 82%, Ti 18%; stretches Ti–O"}, {"frequency_cm-1": 590, "symmetry": "Au", "allowed_in": "infrared", "gruneisen_parameter": 1.37, "slope_cm-1_per_GPa": 4.2, "kinetic_energy_and_motion": "O 86%; stretches Ti–O"}, {"frequency_cm-1": 595, "symmetry": "Ag", "allowed_in": "Raman", "gruneisen_parameter": 0.89, "slope_cm-1_per_GPa": 2.7, "kinetic_energy_and_motion": "O 85%; stretches Ti–O"}, {"frequency_cm-1": 604, "symmetry": "Ag", "allowed_in": "Raman", "gruneisen_parameter": 1.22, "slope_cm-1_per_GPa": 3.8, "kinetic_energy_and_motion": "O 86%; stretches Ti–O"}, {"frequency_cm-1": 637, "symmetry": "Au", "allowed_in": "infrared", "gruneisen_parameter": 0.88, "slope_cm-1_per_GPa": 2.9, "kinetic_energy_and_motion": "O 85%; stretches Ti–O"}, {"frequency_cm-1": 639, "symmetry": "Ag", "allowed_in": "Raman", "gruneisen_parameter": 0.89, "slope_cm-1_per_GPa": 2.9, "kinetic_energy_and_motion": "O 89%; stretches Ti–O"}, {"frequency_cm-1": 648, "symmetry": "Ag", "allowed_in": "Raman", "gruneisen_parameter": 0.7, "slope_cm-1_per_GPa": 2.4, "kinetic_energy_and_motion": "O 86%; stretches Ti–O"}, {"frequency_cm-1": 652, "symmetry": "Au", "allowed_in": "infrared", "gruneisen_parameter": 0.73, "slope_cm-1_per_GPa": 2.4, "kinetic_energy_and_motion": "O 90%; stretches Ti–O"}, {"frequency_cm-1": 693, "symmetry": "Au", "allowed_in": "infrared", "gruneisen_parameter": 0.67, "slope_cm-1_per_GPa": 2.4, "kinetic_energy_and_motion": "O 93%; stretches Ti–O"}, {"frequency_cm-1": 705, "symmetry": "Au", "allowed_in": "infrared", "gruneisen_parameter": 0.6, "slope_cm-1_per_GPa": 2.2, "kinetic_energy_and_motion": "O 88%; stretches Ti–O"}, {"frequency_cm-1": 718, "symmetry": "Ag", "allowed_in": "Raman", "gruneisen_parameter": 0.9, "slope_cm-1_per_GPa": 3.3, "kinetic_energy_and_motion": "O 92%; stretches Ti–O"}, {"frequency_cm-1": 726, "symmetry": "Au", "allowed_in": "infrared", "gruneisen_parameter": 0.69, "slope_cm-1_per_GPa": 2.6, "kinetic_energy_and_motion": "O 90%; stretches Ti–O"}, {"frequency_cm-1": 745, "symmetry": "Ag", "allowed_in": "Raman", "gruneisen_parameter": 0.82, "slope_cm-1_per_GPa": 3.1, "kinetic_energy_and_motion": "O 89%; stretches Ti–O"}, {"frequency_cm-1": 757, "symmetry": "Ag", "allowed_in": "Raman", "gruneisen_parameter": 0.76, "slope_cm-1_per_GPa": 3.0, "kinetic_energy_and_motion": "O 81%, Ti 19%; stretches Ti–O"}, {"frequency_cm-1": 772, "symmetry": "Au", "allowed_in": "infrared", "gruneisen_parameter": 0.9, "slope_cm-1_per_GPa": 3.6, "kinetic_energy_and_motion": "O 93%; stretches Ti–O"}, {"frequency_cm-1": 809, "symmetry": "Ag", "allowed_in": "Raman", "gruneisen_parameter": 1.04, "slope_cm-1_per_GPa": 4.3, "kinetic_energy_and_motion": "O 93%; stretches Ti–O"}], "bulk_modulus_GPa": 194, "percent_change_of_axes_for_1_percent_of_volume": {"a": 0.36, "b": 0.37, "c": 0.33}}, "structure": {"cell": {"a": 5.585, "b": 7.147, "c": 11.329, "alpha": 83.6, "beta": 89.39, "gamma": 71.47}, "sites": [["Ti", "1a", 0, 0, 0], ["Ti", "1c", 0, 0.5, 0], ["Ti", "2i", 0.2062, 0.2871, 0.5573], ["Ti", "2i", 0.2132, 0.7857, 0.5538], ["Ti", "2i", 0.2093, 0.4919, 0.2948], ["Ti", "2i", 0.215, 0.9963, 0.292], ["Ti", "2i", 0.3903, 0.2597, 0.8536], ["Ti", "2i", 0.3901, 0.7609, 0.8574], ["O", "2i", 0.0406, 0.4186, 0.8274], ["O", "2i", 0.0467, 0.5775, 0.5909], ["O", "2i", 0.1184, 0.7256, 0.9442], ["O", "2i", 0.132, 0.7357, 0.3773], ["O", "2i", 0.149, 0.8675, 0.7053], ["O", "2i", 0.2031, 0.0416, 0.4697], ["O", "2i", 0.2419, 0.9046, 0.1419], ["O", "2i", 0.291, 0.0273, 0.8944], ["O", "2i", 0.3153, 0.217, 0.2487], ["O", "2i", 0.3725, 0.3261, 0.011], ["O", "2i", 0.4372, 0.1844, 0.6858], ["O", "2i", 0.4529, 0.3464, 0.44], ["O", "2i", 0.5082, 0.4955, 0.7954]], "relaxed_in": "r²SCAN+U (U = 1.4 eV on Ti)", "starting_structure": "a measured one from the Crystallography Open Database"}, "ground_state": {"method": "r²SCAN+U", "program": "dft", "energy_above_hull_meV_per_atom": 3, "magnetic_order": "ferrimagnetic", "kind_of_order_is_decided_in_this_method": false}, "notes_on_the_results": {"notes": ["A separate calculation of its harmonic spectrum, by frozen waves, found no imaginary mode at its own wavevectors.", "The remaining notes are on the crystal's structure and ground state.", "The magnetic order is undecided, since the lowest states are too close to rank with confidence."]}, "run_times": {"this_property": ["r²SCAN+U relaxation in a fixed cell, 9 runs (40 atoms, 105 k-points, spin-polarised): from 10 min (7 steps) to 34 min (8 steps) on 16 vCPUs, summing to 2.7 h.", "r²SCAN+U finite-difference Γ-point phonons with their ground state, 3 runs (40 atoms, 105 k-points, spin-polarised): 4.0 to 10 h each on 16 vCPUs, summing to 25 h.", "Together these used 438 vCPU-hours."]}}